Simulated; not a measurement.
{"formula": "Mg2Mn3TiS8", "space_group": "C2/m", "property": "band gap", "method": {"name": "HSE06, without phonons or spin–orbit coupling", "program": "dft", "known_error": "In our tests HSE06 left no gap in two magnets that are measured to have one of about 1 eV or more."}, "notes": ["The calculation keeps the crystal's symmetry, so it could miss a gap that needs orbitals or charges to order, or atoms to pair.", "The remaining notes are on the crystal's structure and ground state.", "Without a U, r²SCAN can turn an insulating sulfide or selenide with moments into a metal, as r²SCAN did GaV₄S₈ in our tests, though most such metals had no gap in HSE06 either.", "r²SCAN can give a metal moments that are too large, or that the real one lacks, and can choose the wrong order."], "caution": "The crystal's structure or ground state is in some doubt; see the notes after the results.", "values": {"band_gap_eV": 0.0}, "structure": {"cell": {"a": 12.384, "b": 7.467, "c": 7.477, "beta": 127.08}, "sites": [["Mg", "4i", 0.3762, 0, 0.6117], ["Mn", "2a", 0, 0, 0], ["Mn", "4e", 0.25, 0.25, 0], ["Ti", "2c", 0, 0, 0.5], ["S", "4i", 0.2427, 0, 0.7513], ["S", "4i", 0.2443, 0, 0.2064], ["S", "8j", 0.0092, 0.2256, 0.7511]], "relaxed_in": "r²SCAN", "starting_structure": "a calculated one from the Materials Project"}, "ground_state": {"method": "r²SCAN", "program": "dft", "energy_above_hull_meV_per_atom": 62, "band_gap_eV": 0.0, "magnetic_order": "ferrimagnetic"}, "notes_on_the_results": {"notes": ["It isn't counted as a half-metal in HSE06: the minority spin has a gap of 0.77 eV, but the Fermi level lies at or beyond its lower edge.", "The remaining notes are on the crystal's structure and ground state.", "The crystal's relaxation began in space group R-3m with 14 atoms in the primitive cell, and didn't keep that symmetry.", "Against the structure on which the magnetic orders were first compared, the lowest one's relaxation strains the crystal by up to 4.6% and shifts atoms by up to 0.11 Å."]}, "run_times": {"this_property": ["HSE06 single point with band energies, 2 runs (14 atoms, 60 k-points, bands at 9 k-points, spin-polarised): 62 to 77 s each on 16 vCPUs (AMD EPYC).", "PBEsol+U single point, 2 runs (14 atoms, 2×2×2 k-mesh, spin-polarised): 8 s each on 4 vCPUs (AMD EPYC).", "PBEsol+U search for the lowest filling of the orbitals (14 atoms, 2×2×2 k-mesh, spin-polarised, light settings): 15 s on 4 vCPUs (AMD EPYC).", "Together these used 39 vCPU-minutes."]}}